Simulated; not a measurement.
{"material": "amorphous AlN", "defect": "Gd in place of Al", "method": "These results are calculated by density functional theory, in the hybrid HSE06 unless a key names another functional. The film is modelled by 6 periodic cells, with no surface, which were chosen from 12 for a low energy and a wide gap. First the learned potential PET-MAD-S 1.6 quenched them from the melt at about 100 K/ps, with springs to keep hot anions from pairing. r²SCAN then aged each by keeping whichever of over 100 local disturbances lowered it, and r²SCAN+rVV10 relaxed it to zero stress. Plain r²SCAN then relaxed its atoms once more. Each site is a random Al atom of a cell. The film only relaxes about the defect, and isn't melted or annealed with it, so an impurity that was there during growth may be bonded otherwise. Our plane-wave PAW DFT code relaxed each charge at fixed volume and spin, first in r²SCAN (500 eV) from distorted starts and from the neighbouring charges' structures, and then in HSE06 (450 eV) from the best of those, at the k-point (¼, ¼, ¼), with Γ too for the band edges. Spin–orbit coupling and zero-point motion are left out. Charged cells have Kumagai and Oba's correction, and vertical levels that of Gake et al., both in our own code, with the film's dielectric constants from perturbation theory in r²SCAN, at Γ in one to three of its cells.", "known_error": "In our tests, mostly on vacancies, H and main-group guests in oxides and nitrides, a site's thermodynamic level in HSE06 moved by 0.05 eV in VASP at the same structures (root mean square), by 0.2 in a cell four times as large, and by 0.2 with 60% more starts, which moved a mean of six sites by 0.1. Most hardly moved, and a few by 1 eV or more. Those starts moved HSE06's vertical levels by 0.4 eV, and formation energies in both HSE06 and r²SCAN by 0.2, apart from two sites in Si₃N₄. Where we compared them, HSE06's gaps of such cells lay from about 1.5 eV under measured ones (SiO₂ and AlN) to about 1 over (Nb₂O₅), so whether a level near an edge is in a real film's gap isn't settled.", "check_against_measurements": "We found no measured level of an identified defect in an amorphous nitride. In HSE06, eleven vertical levels in amorphous oxides were 0.9 eV from measured absorption, photoemission and detrapping energies (root mean square), which misses our bar of 0.6, though an absorption also has the attraction that these leave out. The error in a change was 1.2 eV, against 2.1 for predicting none. HSE06's thermodynamic levels in two silicate glasses failed against redox potentials in melts: under 80% of pairs were in order, and changes were worse than predicting none. A melt compensates each charge and these cells don't, and the errors follow the defect's charge, by about 1 eV for each unit.", "warnings": ["Where a relaxed state has an unpaired hole on the film's anions, its spin was only tried parallel to the 4f shell's."], "definitions": "A level is the Fermi level at which two relaxed charges are equal in energy, whatever barrier lies between them. A vertical level keeps the atoms of its first charge, and has no attraction between electron and hole. Each method's edges are its own highest filled and lowest empty levels of the same cell with nothing added. They can be tail states, and they and the film's own traps can lie on the miscoordinated atoms that a fast quench leaves. U is the level at which a charge gains an electron less that at which it loses one. It is given only at sites where every carrier is on or beside the defect, and the spin on the Gd changes in both steps with no bond between anions made or broken, so its mean needn't be the difference of the mean levels. A carrier counts as spread if under about half of it lies in a sphere of 15 atoms' volume. So small a cell can't hold a shallow, hydrogen-like state. A state with no unpaired electron is spin-restricted. Each method has its own state of each charge, which is the lowest that it found, except that one with a spread carrier has to be 0.7 eV lower to count, and one with a carrier trapped elsewhere 0.5 eV. Charges that weren't tried can be lower, as the film itself can trap further carriers. A bond is any contact within 0.45 Å of the covalent radii's sum that no third atom bridges at over 80°. Formation energies have the Fermi level at the method's own valence edge, and exchange atoms with hcp Gd and fcc Al. They leave out what the glass itself gained, where undoing the defect shows a gain. If the Gd held all the change, its formal valence would be the charge plus 3. An atom's spin or share is that in its Voronoi cell.", "charges_tried": ["+1", "0", "−1"], "site": "3 of 6", "place_angstrom": [6.46, 2.64, 7.84], "bonds_of_the_Al_that_was_there_in_r2scan": "N at 1.82, N at 1.87, N at 1.88, N at 1.97 Å", "the_host_cells_atoms_by_number_of_bonds_in_r2scan": {"Al": {"4": 52, "5": 2}, "N": {"3": 3, "4": 48, "5": 3}}, "structure_before_relaxing_made_from_the_r2scan_host": {"lattice_angstrom": [[10.705, 0.008, -0.05], [0.007, 10.596, -0.036], [-0.052, -0.034, 10.426]], "positions_angstrom": {"Al1": [0.18, 5.6, 6.19], "Al2": [9.74, 8.95, 0.03], "Al3": [0.81, 7.41, 4.49], "Al4": [8.64, 6.79, 5.51], "Al5": [7.85, 10.58, 8.71], "Al6": [9.98, 5.23, 3.28], "Al7": [3.62, 3.82, 0.92], "Al8": [7.0, 4.4, 2.62], "Al9": [1.84, 9.58, 0.05], "Al10": [10.07, 8.92, 7.12], "Al11": [5.59, 8.86, 8.34], "Al12": [5.96, 7.33, 3.9], "Al13": [3.19, 8.7, 2.7], "Al14": [0.47, 6.68, 9.17], "Al15": [4.3, 9.15, 5.43], "Al16": [2.91, 1.41, 4.51], "Al17": [7.41, 5.04, 7.98], "Al18": [2.12, 4.31, 3.84], "Al19": [-0.01, 2.29, 3.28], "Al20": [10.33, 1.39, 9.77], "Al21": [5.8, 7.03, 6.64], "Al22": [6.03, 1.78, 0.34], "Al23": [1.86, 9.56, 5.66], "Al24": [9.73, 3.55, 8.34], "Al25": [4.44, 5.4, 8.62], "Al26": [6.27, 4.8, 10.29], "Al27": [8.94, 8.24, 2.96], "Al28": [2.64, 1.92, 9.81], "Al29": [7.32, 9.58, 5.58], "Al30": [3.19, 8.3, 8.06], "Al31": [1.85, 4.06, 8.41], "Al32": [8.57, 0.94, 3.85], "Al33": [0.53, 4.23, 0.77], "Al34": [9.81, 0.95, 6.47], "Al35": [3.13, 6.24, 6.01], "Al36": [1.28, 0.94, 7.89], "Al37": [5.68, 10.45, 3.06], "Al38": [5.76, 1.91, 4.73], "Al39": [8.4, 3.54, 5.39], "Al40": [3.64, 7.24, 0.07], "Al41": [3.62, 3.23, 6.63], "Al42": [4.62, 9.96, 0.2], "Al43": [8.93, 6.2, 0.75], "Al44": [4.25, 5.97, 2.02], "Al45": [0.58, 10.03, 2.76], "Al46": [4.13, 0.78, 7.37], "Al47": [8.62, 3.26, 1.11], "Al48": [0.91, 7.22, 1.64], "Al49": [5.06, 4.71, 4.13], "Al50": [3.23, 1.11, 2.06], "Al51": [6.83, 8.67, 0.51], "Al52": [8.11, 7.39, 8.66], "Al53": [8.48, 0.32, 1.46], "N54": [9.85, 3.17, 10.23], "N55": [0.58, 10.27, 6.71], "N56": [6.72, 3.4, 0.99], "N57": [0.59, 3.99, 2.74], "N58": [9.0, 1.91, 2.27], "N59": [4.45, 5.41, 0.15], "N60": [7.79, 5.81, 9.69], "N61": [6.46, 10.6, 1.27], "N62": [7.19, 8.9, 9.14], "N63": [4.9, 6.19, 5.27], "N64": [6.61, 1.32, 9.07], "N65": [4.46, 1.24, 3.45], "N66": [10.4, 7.02, 3.04], "N67": [0.54, 9.0, 1.15], "N68": [2.75, 3.11, 5.08], "N69": [5.2, 2.13, 6.54], "N70": [2.11, 7.81, 9.44], "N71": [4.82, 8.82, 3.64], "N72": [5.82, 8.92, 6.45], "N73": [8.43, 8.01, 1.15], "N74": [1.66, 8.97, 3.89], "N75": [5.11, 8.23, 0.43], "N76": [7.69, 7.96, 4.39], "N77": [6.9, 0.4, 4.43], "N78": [9.37, 5.09, 5.05], "N79": [5.91, 5.89, 2.78], "N80": [3.18, 10.01, 1.32], "N81": [4.1, 2.0, 0.57], "N82": [2.02, 3.67, 10.25], "N83": [10.42, 1.91, 7.93], "N84": [4.74, 7.16, 8.19], "N85": [9.12, 0.07, 10.19], "N86": [3.3, 0.11, 5.81], "N87": [2.81, 7.11, 1.82], "N88": [0.28, 5.02, 7.99], "N89": [6.64, 3.56, 4.31], "N90": [1.51, 1.14, 3.07], "N91": [8.14, 3.51, 7.27], "N92": [2.87, 8.1, 6.28], "N93": [10.35, 7.49, 5.97], "N94": [7.57, 6.6, 7.03], "N95": [9.39, 10.05, 2.99], "N96": [3.17, 4.89, 7.42], "N97": [8.66, 4.9, 2.04], "N98": [3.66, 4.38, 2.74], "N99": [1.35, 0.59, 9.76], "N100": [5.85, 4.27, 8.54], "N101": [9.58, 2.03, 4.94], "N102": [4.12, 9.98, 8.68], "N103": [2.76, 2.12, 7.95], "N104": [9.89, 8.01, 8.79], "N105": [0.11, 6.04, 0.43], "N106": [8.57, 10.18, 6.89], "N107": [1.65, 5.79, 4.98], "Gd108": [6.46, 2.64, 7.84]}}, "gap_in_hse06_ev": 3.42, "gap_in_r2scan_ev": 2.65, "levels": [{"charges": "+1/0", "above_valence_edge_in_hse06_ev": 0.8, "below_conduction_edge_in_hse06_ev": 2.63, "above_valence_edge_in_r2scan_ev": 0.28, "notes_on_hse06": ["Here a carrier lies mainly on the film's atoms beyond the defect's first neighbours at charge +1, in a trap that the film has anyway or that the defect made."]}, {"charges": "0/−1", "above_valence_edge_in_hse06_ev": 3.05, "below_conduction_edge_in_hse06_ev": 0.38, "above_valence_edge_in_r2scan_ev": 2.38, "notes_on_hse06": ["Here a carrier lies mainly on the film's atoms beyond the defect's first neighbours at charge −1, in a trap that the film has anyway or that the defect made."]}], "states_in_hse06": [{"charge": "+1", "unpaired_electrons": 8, "carriers": "some trapped elsewhere in the film", "lowest_of_the_charges_tried_at_fermi_levels": "below 0.80 eV", "formation_energy_in_r2scan_ev": 1.29, "correction_included_in_hse06_ev": 0.48, "bonds_of_the_added_Gd": "N at 2.17, N at 2.20, N at 2.24, N at 2.29 Å", "atoms_with_most_spin": [{"atom": "Gd108", "spin": 7.01}, {"atom": "N75", "spin": 0.73, "from_the_added_atom_angstrom": 5.6, "bonds": "Al at 1.85, Al at 1.88, Al at 1.95 Å"}, {"atom": "N80", "spin": 0.12, "from_the_added_atom_angstrom": 5.9, "bonds": "Al at 1.85, Al at 1.90, Al at 1.92, Al at 1.93 Å"}], "other_minima": [{"uncorrected_energy_over_this_in_hse06_ev": 0.67, "unpaired_electrons": 8}, {"uncorrected_energy_over_this_in_hse06_ev": 0.72, "unpaired_electrons": 8, "carriers": "on or beside the defect"}], "unpaired_electrons_tried_in_either_method": [8], "starts": {"HSE06": 4, "r²SCAN": 9}, "largest_force_ev_per_angstrom": 0.006, "relaxed_positions_of_atoms_that_moved_over_0.15_angstrom": {"Al5": [7.79, 10.4, 8.85], "Al22": [6.04, 1.69, 0.62], "Al41": [3.46, 3.21, 6.55], "Al42": [4.6, 10.32, -0.19], "Al46": [3.9, 0.75, 7.22], "Al51": [6.83, 8.83, 0.61], "N61": [6.65, 10.59, 1.5], "N62": [7.07, 8.77, 9.19], "N64": [6.17, 0.8, 9.39], "N68": [2.53, 3.04, 5.04], "N69": [4.95, 2.07, 6.36], "N75": [5.05, 8.48, 0.26], "N80": [3.3, 9.97, 1.19], "N86": [3.2, 0.05, 5.68], "N91": [8.34, 3.65, 7.25], "N102": [3.92, 9.96, 8.48], "Gd108": [6.55, 2.34, 7.8]}}, {"charge": "0", "unpaired_electrons": 7, "carriers": "on or beside the defect", "lowest_of_the_charges_tried_at_fermi_levels": "above 0.80 eV and below 3.05 eV", "formation_energy_in_r2scan_ev": 1.57, "bonds_of_the_added_Gd": "N at 2.17, N at 2.20, N at 2.21, N at 2.29 Å", "atoms_with_most_spin": [{"atom": "Gd108", "spin": 7.01}], "unpaired_electrons_tried_in_either_method": [7], "starts": {"HSE06": 1, "r²SCAN": 10}, "largest_force_ev_per_angstrom": 0.016, "relaxed_positions_of_atoms_that_moved_over_0.15_angstrom": {"Al5": [7.81, 10.43, 8.81], "Al11": [5.5, 8.78, 8.52], "Al22": [6.03, 1.68, 0.55], "Al41": [3.45, 3.18, 6.55], "Al42": [4.53, 10.19, -0.04], "Al46": [3.95, 0.71, 7.26], "N61": [6.61, 10.58, 1.47], "N64": [6.26, 0.86, 9.32], "N68": [2.49, 3.03, 5.06], "N69": [4.94, 2.06, 6.35], "N75": [5.1, 8.44, 0.13], "N86": [3.2, 0.05, 5.72], "N91": [8.36, 3.68, 7.24], "N102": [3.91, 9.96, 8.55], "Gd108": [6.58, 2.34, 7.74]}}, {"charge": "−1", "unpaired_electrons": 8, "carriers": "some trapped elsewhere in the film", "lowest_of_the_charges_tried_at_fermi_levels": "above 3.05 eV", "formation_energy_in_r2scan_ev": 3.95, "correction_included_in_hse06_ev": -0.13, "bonds_of_the_added_Gd": "N at 2.17, N at 2.17, N at 2.21, N at 2.29 Å", "atoms_with_most_spin": [{"atom": "Gd108", "spin": 7.01}, {"atom": "Al49", "spin": 0.36, "from_the_added_atom_angstrom": 4.3, "bonds": "N at 1.87, N at 1.97, N at 2.00 Å"}, {"atom": "Al41", "spin": 0.14, "from_the_added_atom_angstrom": 3.5, "bonds": "N at 1.81, N at 1.88, N at 1.91, N at 2.06 Å"}], "other_minima": [{"uncorrected_energy_over_this_in_hse06_ev": 0.68, "unpaired_electrons": 8}], "unpaired_electrons_tried_in_either_method": [8], "starts": {"HSE06": 2, "r²SCAN": 11}, "largest_force_ev_per_angstrom": 0.03, "relaxed_positions_of_atoms_that_moved_over_0.15_angstrom": {"Al5": [7.85, 10.45, 8.8], "Al11": [5.51, 8.87, 8.55], "Al21": [5.84, 7.16, 6.72], "Al22": [6.07, 1.69, 0.51], "Al41": [3.45, 3.26, 6.36], "Al42": [4.46, 10.23, 0.0], "Al44": [4.16, 5.84, 2.07], "Al46": [3.91, 0.76, 7.23], "Al49": [5.16, 4.76, 4.39], "Al51": [6.82, 8.83, 0.55], "N61": [6.62, 10.61, 1.46], "N63": [4.98, 6.37, 5.32], "N64": [6.37, 0.93, 9.28], "N68": [2.2, 2.93, 5.08], "N69": [4.9, 2.07, 6.31], "N75": [5.1, 8.51, 0.14], "N86": [3.19, 0.03, 5.7], "N91": [8.38, 3.7, 7.23], "N98": [3.53, 4.24, 2.64], "N102": [3.9, 10.01, 8.57], "Gd108": [6.57, 2.38, 7.66]}}]}